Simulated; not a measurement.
{"formula": "RbCoC4O4", "space_group": "C2/c", "property": "magnetic ground state among collinear orders", "method": {"name": "r²SCAN", "program": "dft", "known_error": "On insulators without a U in our tests, it told rightly whether a magnet has a net moment or is an antiferromagnet in 124 of 135, missed measured ordered moments by 0.4 μB on average, and gave an order to 9 of 22 that really have none. Its competing phases and elements may have used any of our builds. Put on one zero, their energies agreed within 0.13 meV per atom in nine of ten, but about one magnetic run in fifty ended in another state."}, "notes": ["The gap in r²SCAN is typically 20 to 30% too narrow, by our tests."], "values": {"magnetic_order": "none", "kind_of_order_is_decided_in_this_method": true, "net_moment_μB_per_formula_unit": 0.0}, "structure": {"cell": {"a": 22.287, "b": 5.852, "c": 14.389, "beta": 125.71}, "sites": [["Rb", "8f", 0.1721, 0.045, 0.0607], ["Co", "8f", 0.1243, 0.2909, 0.2626], ["C", "8f", 0.0393, 0.1674, 0.1566], ["C", "8f", 0.1081, 0.4573, 0.3465], ["C", "8f", 0.1518, 0.4851, 0.2033], ["C", "8f", 0.1863, 0.0722, 0.3421], ["O", "8f", 0.0176, 0.0887, 0.4122], ["O", "8f", 0.0969, 0.4276, 0.9001], ["O", "8f", 0.1711, 0.3782, 0.6672], ["O", "8f", 0.2261, 0.077, 0.8976]], "relaxed_in": "r²SCAN", "starting_structure": "a measured one from the Crystallography Open Database"}, "ground_state": {"method": "r²SCAN", "program": "dft", "energy_above_hull_meV_per_atom": 257}, "notes_on_the_results": {"notes": ["No moments survive from a start with parallel spins."]}}